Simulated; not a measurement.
{"formula": "Sm5Ir2", "space_group": "C2/c", "property": "surface energy and work function", "of": {"face": "(0 0 1)", "termination": "SmIr, with Sm at 0.74 Å beneath it as cut"}, "method": {"name": "r²SCAN on a slab", "program": "our DFT code", "known_error": "In our r²SCAN tests, work functions were 0.2 eV too low on average and up to 0.7 (37 faces of 16 crystals), and five elements' mean surface energies within 21% of measurement; compounds' are untested."}, "notes": ["The surface stress is rough: in our test on one face of a metal, it went from 0.8 to 1.9 N/m with the mesh and the thickness.", "The cut breaks 16.7 Sm–Sm (3.64 to 3.73 Å) and 11.1 Sm–Ir (2.85 to 2.95 Å) bonds per nm², for the two new faces together.", "The slab is bare and stoichiometric. A learned potential (PET-OMat) chose its cut and starting positions, from which r²SCAN relaxed it. A reconstruction may have been missed, and no other thickness was tried.", "The values leave out spin–orbit coupling.", "The remaining notes are on the crystal's structure and ground state.", "Sm is calculated as trivalent, with its 4f electrons held in the core, so their moment and levels are left out. Its PAW file is pslibrary's, regenerated with an added f projector that was set by agreement with VASP.", "The ground state's values with spin–orbit coupling are our DFT code's without it, plus the changes that VASP finds in r²SCAN, since our DFT code can't add it with our PAW files that hold 4f electrons in the core."], "structure": {"cell": {"a": 16.268, "b": 6.631, "c": 7.231, "beta": 96.54}, "sites": [["Sm", "4e", 0, 0.0678, 0.25], ["Sm", "8f", 0.0923, 0.3862, 0.9168], ["Sm", "8f", 0.2183, 0.0659, 0.3185], ["Ir", "8f", 0.111, 0.2138, 0.5733]], "relaxed_in": "r²SCAN", "starting_structure": "a calculated one from the Materials Project", "slab": {"atoms": 28, "thickness_A": 14.4, "surface_cell": {"a": 6.63, "b": 8.78, "gamma": 67.8}}}, "values": {"surface_energy_J_per_m2": 1.16, "work_function_eV": 3.09, "tensile_surface_stress_averaged_over_directions_N_per_m": 0.8, "outer_atoms_move_out_from_slab_middle_A": {"Sm": -0.11, "Ir": -0.31}}, "ground_state": {"method": "r²SCAN", "program": "our DFT code", "energy_above_hull_meV_per_atom": 0, "magnetic_order_without_4f_moments": "none"}, "notes_on_the_results": {"notes": ["Another cut of this face gives 1.19 J/m²."]}, "run_times": {"this_property": ["The learned potential PET-OMat, first guess at the structure, which DFT may not use (14 atoms): 6 s on 4 vCPUs (Intel Xeon).", "The learned potential PET-OMat, screening and relaxations of candidate slabs, 3 runs (at most 112 atoms): from 36 s (1 face) to 3.4 min (15 faces) on 16 vCPUs (AMD EPYC), summing to 5.2 min.", "Our DFT code, r²SCAN relaxation in a fixed cell, 4 runs (cell with vacuum): from 53 s (28 atoms, 30 k-points, 5 steps) to 7.1 min (56 atoms, 18 k-points, 12 steps) on 16 vCPUs (AMD EPYC), summing to 10 min.", "Our DFT code, r²SCAN single point, 8 runs: from 56 s (28 atoms, 72 k-points, cell with vacuum) to 4.2 min (56 atoms, 36 k-points, cell with vacuum) on 16 vCPUs (AMD EPYC), summing to 14 min.", "Together these used 7.9 vCPU-hours.", "These runs were for 4 cuts of its faces together."]}}